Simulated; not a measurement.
{"formula": "YbCdGe", "space_group": "P-62m", "property": "plasma frequency and Fermi velocity", "method": {"name": "r²SCAN", "program": "The DFT code and BoltzTraP2 26.3.1", "known_error": "In our tests on 28 metals, its plasma frequencies missed the measured ones by 13% in the median and were mostly too high, most of all in the magnets Fe and FeSn, at 1.7 and 2.6 times the measured."}, "notes": ["BoltzTraP2 interpolated the bands from 1430 irreducible k-points. The sums over the Fermi surface are at 300 K, without spin–orbit coupling. The plasma frequency is Drude's, unscreened. All electrons are taken to have one mean free path λ, which isn't calculated. Correlations that make electrons heavier are left out.", "The remaining notes are on the crystal's structure and ground state.", "r²SCAN binds trivalent Yb too weakly, by about 0.6 eV for each Yb atom beyond its usual error, and divalent YbCl₂ by 0.4, in our tests against measurement. It also puts Yb's filled 4f levels too high, which narrows the gap of a compound of divalent Yb or closes it."], "caution": "Some of these results are doubtful; see the notes after them.", "structure": {"cell": {"a": 7.264, "c": 4.382}, "sites": [["Yb", "3f", 0.4152, 0, 0], ["Cd", "3g", 0.7472, 0, 0.5], ["Ge", "1a", 0, 0, 0], ["Ge", "2d", "1/3", "2/3", 0.5]], "relaxed_in": "r²SCAN", "starting_structure": "a calculated one from the Materials Project"}, "values": {"plasma_frequency_eV": 1.02, "rms_fermi_velocity_1e5_m_per_s": 2.66, "resistivity_times_mean_free_path_1e-16_ohm_m2": 140, "lowest_plasma_frequency_eV": 0.8, "highest_plasma_frequency_eV": 1.36, "resistivity_times_mean_free_path_along_best_axis_1e-16_ohm_m2": 82.7, "resistivity_times_mean_free_path_along_worst_axis_1e-16_ohm_m2": 214}, "ground_state": {"method": "r²SCAN", "program": "dft", "energy_above_hull_meV_per_atom": 0, "magnetic_order": "none"}, "notes_on_the_results": {"notes": ["The plasma frequency is 0.80 eV in the ab plane and 1.36 along c, with a root mean square of 1.02. On their own k-mesh, these sums have 0.13 states per eV and atom at the Fermi level.", "The resistivity times λ is 214 × 10⁻¹⁶ Ω m² in the ab plane and 82.7 along c, with a harmonic mean of 140.", "In this method it has few carriers, whose number rests on a slight overlap of the bands, so these figures are only rough.", "The remaining notes are on the crystal's structure and ground state.", "Learned potentials relaxed some other structures of this formula and put them higher, and DFT didn't calculate them, so one may still be lower.", "The ground state's bands, in r²SCAN, touch or overlap only slightly, and that functional can close a real gap.", "Spin–orbit coupling takes the ground state's density of states at the Fermi level from 0.15 to 1.32 per eV per atom. So large a change may come from a sharp peak, and is then unreliable."]}, "run_times": {"this_property": ["r²SCAN single point with band energies, 2 runs (9 atoms, 324 k-points): 59 s (bands at 48 k-points) and 81 s (bands at 96 k-points) on 4 vCPUs (AMD EPYC).", "r²SCAN single point with band energies, 8 runs (9 atoms, 324 k-points): from 48 s (bands at 320 k-points) to 92 s (bands at 715 k-points) on 16 vCPUs (AMD EPYC), summing to 8.6 min.", "BoltzTraP2, band interpolation and Boltzmann transport, 5 runs (9 atoms): from 10 s (24 bands, 96 irreducible k-points) to 35 s (24 bands, 1,430 irreducible k-points) on 4 vCPUs, summing to 82 s.", "Together these used 2.5 vCPU-hours."]}}